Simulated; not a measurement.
{"formula": "RaAc2MnS5", "space_group": "I4/mcm", "property": "magnetocrystalline anisotropy and orbital moments", "method": {"name": "r²SCAN with spin–orbit coupling, in the projected form, by second variation", "program": "dft", "known_error": "On insulators with first-row d³ or high-spin d⁵ ions in our tests, it missed the measured anisotropy by up to 0.35 meV per magnetic atom. On eight of those in the DFT code, second variation missed by up to 0.13 meV, which was half of that crystal's measured value, and gave the wrong sign for one with a tiny anisotropy. r²SCAN has no unique form for spins that can tilt. On 60 random magnets with small cells, in the DFT code but with older PAW data and coarser k-meshes, the spin–orbit part in its multicollinear form, which we trust less, differed from the projected form's by a median of 21%, and had the other sign for 6. In the projected form, second variation came within 10% of self-consistent runs for 56 of the 58 of those that had both."}, "notes": ["With so heavy an element, second variation can be a third off a self-consistent result.", "The anisotropy is for 0 K, and includes the dipolar energy. We haven't tested the orbital moments against measurements.", "An element's sites are numbered as they come in the structure.", "The remaining notes are on the crystal's structure and ground state.", "Nearly all the compounds of Ra from which the hull is built are copies of like elements' compounds, so a missing competing phase is likelier than usual.", "Without a U, the gap in r²SCAN+rVV10 of a compound with moments on an open d shell can be several times too narrow.", "r²SCAN+rVV10 can choose the wrong magnetic order, or give one to a crystal that really has none."], "caution": "Some of these results are doubtful; see the notes after them.", "structure": {"cell": {"a": 8.242, "c": 13.944}, "sites": [["Ra", "4a", 0, 0, 0.25], ["Mn", "4b", 0, 0.5, 0.25], ["Ac", "8h", 0.1625, 0.6625, 0], ["S", "4c", 0, 0, 0], ["S", "16l", 0.1494, 0.6494, 0.3627]], "relaxed_in": "r²SCAN+rVV10", "starting_structure": "a guess, made by putting other elements into another crystal's structure, with its cell estimated from like compounds, by learned potentials and a fit to DFT's volumes"}, "values": {"anisotropy_constant_MJ_per_m3": 0.16, "anisotropy_energy_meV_per_magnetic_atom": 0.24, "easy_axis": "c", "direction_is_clear_of_the_known_error": false, "orbital_moments_μB": {"spins along c": {"Mn": 0.007}, "spins along a": {"Mn": 0.008}}}, "ground_state": {"method": "r²SCAN+rVV10", "program": "dft", "energy_above_hull_meV_per_atom": 0, "magnetic_order": "antiferromagnetic"}, "notes_on_the_results": {"notes": ["In the calculated order, spins are opposed in all of the Mn–Mn pairs at 5.83 Å and in all at 6.97 Å. The real crystal's pattern can be another.", "Spin–orbit coupling is added to the collinear state by second variation. In r²SCAN the spin moments within atomic spheres are Mn ±4.02, S2 ±0.04 μB. Without spin–orbit coupling, and on a rough k-mesh, the gap is about 2.1 eV.", "The easy axis comes out as c. Spins at right angles to it, along a, cost 0.236 meV per magnetic atom more, so K = 0.160 MJ/m³, to within about 0.018 from the k-points and their smearing. In our tests on insulators semilocal functionals have missed by as much as this K, so which direction is easiest is in some doubt.", "In meV per magnetic atom, the energy along a less that along c is made of +0.228 from spin–orbit coupling in second variation and +0.008 from the dipolar fields between the atoms (without a sample's shape). Half the change in each element's spin–orbit energy is Ra +0.005, Mn +0.109, Ac +0.125, S −0.013. That splits what two elements cause together equally between them, and would add up to the first part if second order were exact.", "Orbital moments are means over a site's atoms, projected on orthogonalised (Löwdin) atomic orbitals, in second variation, and positive where parallel to the atom's spin.", "The dipolar part is summed over the spin density of the run without spin–orbit coupling. It leaves out each atom's field on itself, taking an atom to be all the points that lie nearest to it. With touching spheres as the atoms, it would be +0.001 meV per magnetic atom, in place of +0.008.", "In its projected form, r²SCAN sees the spin density only along the direction that is being tested, so a tilt of the spins away from that direction has no exchange field.", "The finest k-mesh has 216 points, with a smearing of 0.05 eV. The directions are compared by their free energies at that smearing. The PAW data and the cutoff, of 528 eV, are the defaults of the DFT code."]}, "run_times": {"this_property": ["r²SCAN single point (18 atoms, 3×3×3 k-mesh, spin-polarised): 14 s on 8 vCPUs (Intel Xeon).", "NumPy and SciPy, dipolar sum over the spin density: 14 s on 8 vCPUs (Intel Xeon).", "r²SCAN single point with force-theorem magnetic anisotropy, continued from the converged state (18 atoms, 3×3×3 k-mesh, 6×6×6 k-mesh for the non-self-consistent bands, spin-polarised): 1.9 min on 8 vCPUs (Intel Xeon).", "Together these used 19 vCPU-minutes."]}}